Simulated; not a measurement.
{"formula": "Nd2Co7B3", "space_group": "P6/mmm", "property": "electric field gradients and quadrupole couplings", "method": {"name": "r²SCAN", "program": "our DFT code", "known_error": "In our tests on 74 crystals, none a known magnet or with a U, 83 quadrupole couplings lay typically 10% from the measured ones, but small ones can be far off, and in four salts with nearly degenerate d orbitals Fe's Mössbauer splittings were mostly 1.6 to 3 times too large."}, "notes": ["The gradients are for atoms at rest. Vzz is the tensor's principal value of largest size. A coupling is the size of eQVzz/h, for the isotope's tabulated quadrupole moment Q (Stone, IAEA, INDC(NDS)-0833, 2021). A site's number counts its element's sites in the structure's order.", "The gradients are those of the magnetic state, whose order, uneven filling of the orbitals or slight distortion can give a site a gradient or an asymmetry that the structure's symmetry forbids. Where it makes a site's atoms differ, the largest is given. An NQR line leaves out the hyperfine field of that order, which would split it.", "In our tests on five metals of lanthanides with 4f in the core, each relaxed in both codes, our DFT code's and VASP's gradients at atoms other than the lanthanide and Pt differed by up to a quarter, and small ones and their asymmetries by more.", "Any hyperfine field from the 4f moments of Nd is left out.", "The remaining notes are on the crystal's structure and ground state.", "Nd is calculated as trivalent, with its 4f electrons held in the core, so their moment and levels are left out. Its PAW file is pslibrary's, regenerated with an added f projector that was set by agreement with VASP.", "r²SCAN puts the magnetic metals Cr, Fe and Co too low in energy beside many of their compounds, so one that has been made can seem unstable, most of all where that element is among its competing phases.", "r²SCAN can give a metal moments that are too large, or that the real one lacks, and can choose the wrong order."], "caution": "Some of these results are doubtful; see the notes after them.", "structure": {"cell": {"a": 5.128, "c": 12.599}, "sites": [["Nd", "1a", 0, 0, 0], ["Nd", "1b", 0, 0, 0.5], ["Nd", "2e", 0, 0, 0.2632], ["Co", "2c", "1/3", "2/3", 0], ["Co", "6i", 0.5, 0, 0.1545], ["Co", "6i", 0.5, 0, 0.3854], ["B", "2d", "1/3", "2/3", 0.5], ["B", "4h", "1/3", "2/3", 0.2709]], "relaxed_in": "r²SCAN", "starting_structure": "a measured one from the Crystallography Open Database"}, "values": {"sites": {"Nd1": {"Vzz_1e21_V_per_m2": null}, "Nd2": {"Vzz_1e21_V_per_m2": null}, "Nd3": {"Vzz_1e21_V_per_m2": null}, "Co1": {"Vzz_1e21_V_per_m2": -5.23, "asymmetry": 0.0, "isotope": "59Co", "quadrupole_coupling_size_MHz": 53.1, "highest_NQR_line_MHz": 11.4}, "Co2": {"Vzz_1e21_V_per_m2": 0.63, "asymmetry": 0.44, "isotope": "59Co", "quadrupole_coupling_size_MHz": 6.37, "highest_NQR_line_MHz": 1.34}, "Co3": {"Vzz_1e21_V_per_m2": -2.27, "asymmetry": 0.34, "isotope": "59Co", "quadrupole_coupling_size_MHz": 23.0, "highest_NQR_line_MHz": 4.87}, "B1": {"Vzz_1e21_V_per_m2": 0.02}, "B2": {"Vzz_1e21_V_per_m2": -0.2, "asymmetry": 0.0, "Vzz_axis": "along c", "isotope": "11B", "quadrupole_coupling_size_MHz": 0.2, "highest_NQR_line_MHz": 0.1}}}, "ground_state": {"method": "r²SCAN", "program": "our DFT code", "energy_above_hull_meV_per_atom": 77, "magnetic_order_without_4f_moments": "ferromagnetic"}, "notes_on_the_results": {"notes": ["In 10²¹ V/m², Vzz comes out as +13.3 (asymmetry 0.00) at Nd1, +42.1 (asymmetry 0.00) at Nd2 and +30.8 (asymmetry 0.00) at Nd3. That isn't given as a value, since the 4f electrons are frozen as a round shell, which leaves out their own gradient.", "By Löwdin's projections, B1's p orbital along the axis of Vzz holds 0.90 electrons, and the two across it 0.92 each on average; B2's p orbital along the axis of Vzz holds 0.96 electrons, and the two across it 0.91 each on average. These counts move charge from anions to cations, so they compare only between sites with like neighbours, and to about 0.03 electron. In our tests an imbalance of under 0.2 electron followed the gradient poorly.", "At Co1, Co2 and Co3, a coarser mesh of k-points may change the gradient by up to a quarter, or by 0.04 × 10²¹ V/m² where it is small.", "At B1 the asymmetry comes out as 0.00, with Vzz along c, and 11B's coupling and highest NQR line as 0.023 and 0.012 MHz. Only Vzz is given as a value, and it shows only that the gradient is near zero, since in a metal so small a one may be mostly the k-mesh's noise."]}, "run_times": {"this_property": ["Our DFT code, r²SCAN single point with electric field gradients, 2 runs (24 atoms, spin-polarised): 60 s (400 k-points) and 91 s (735 k-points) on 16 vCPUs (AMD EPYC).", "Our DFT code, r²SCAN single point (24 atoms, 400 k-points, spin-polarised): 79 s on 16 vCPUs (AMD EPYC).", "Together these used 61 vCPU-minutes."]}}